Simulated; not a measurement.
{"formula": "Ba4CaZr5O15", "space_group": "Cmmm", "property": "electric field gradients and quadrupole couplings", "method": {"name": "r²SCAN", "program": "dft", "known_error": "In our tests on 74 crystals, 83 quadrupole couplings of various elements lay typically 10% from the measured ones, and within 25% four times in five, though small ones can be far off."}, "notes": ["The gradients are for atoms at rest. Vzz is the tensor's principal value of largest size. A coupling is the size of eQVzz/h, for the isotope's tabulated quadrupole moment Q (Stone, IAEA, INDC(NDS)-0833, 2021). A site's number counts its element's sites in the structure's order.", "The remaining notes are on the crystal's structure and ground state.", "The gap in r²SCAN is typically 20 to 30% too narrow, by our tests."], "caution": "Some of these results are doubtful; see the notes after them.", "values": {"sites": {"Ba1": {"Vzz_1e21_V_per_m2": 1.79, "asymmetry": 0.15, "isotope": "137Ba", "quadrupole_coupling_size_MHz": 10.2, "highest_NQR_line_MHz": 5.12}, "Ba2": {"Vzz_1e21_V_per_m2": 1.0, "asymmetry": 0.38, "isotope": "137Ba", "quadrupole_coupling_size_MHz": 5.72, "highest_NQR_line_MHz": 2.93}, "Ca": {"Vzz_1e21_V_per_m2": -0.67, "asymmetry": 0.58, "isotope": "43Ca", "quadrupole_coupling_size_MHz": 0.662, "highest_NQR_line_MHz": 0.137}, "Zr1": {"Vzz_1e21_V_per_m2": -2.72, "asymmetry": 0.13, "isotope": "91Zr", "quadrupole_coupling_size_MHz": 11.6, "highest_NQR_line_MHz": 3.46}, "Zr2": {"Vzz_1e21_V_per_m2": -0.75, "asymmetry": 0.38, "isotope": "91Zr", "quadrupole_coupling_size_MHz": 3.2, "highest_NQR_line_MHz": 0.934}, "Zr3": {"Vzz_1e21_V_per_m2": -0.69, "asymmetry": 0.57, "isotope": "91Zr", "quadrupole_coupling_size_MHz": 2.95, "highest_NQR_line_MHz": 0.839}, "O1": {"Vzz_1e21_V_per_m2": -1.82, "asymmetry": 0.92, "Vzz_axis": "along c (towards a neighbouring Zr)", "isotope": "17O", "quadrupole_coupling_size_MHz": 1.13, "highest_NQR_line_MHz": 0.302}, "O2": {"Vzz_1e21_V_per_m2": -1.07, "asymmetry": 0.06, "Vzz_axis": "towards a neighbouring Zr", "isotope": "17O", "quadrupole_coupling_size_MHz": 0.661, "highest_NQR_line_MHz": 0.198}, "O3": {"Vzz_1e21_V_per_m2": -1.56, "asymmetry": 0.77, "Vzz_axis": "along c (towards a neighbouring Zr)", "isotope": "17O", "quadrupole_coupling_size_MHz": 0.966, "highest_NQR_line_MHz": 0.265}, "O4": {"Vzz_1e21_V_per_m2": -1.28, "asymmetry": 0.02, "Vzz_axis": "along c (towards a neighbouring Zr)", "isotope": "17O", "quadrupole_coupling_size_MHz": 0.794, "highest_NQR_line_MHz": 0.238}, "O5": {"Vzz_1e21_V_per_m2": -2.01, "asymmetry": 0.16, "Vzz_axis": "towards a neighbouring Zr", "isotope": "17O", "quadrupole_coupling_size_MHz": 1.25, "highest_NQR_line_MHz": 0.372}, "O6": {"Vzz_1e21_V_per_m2": -1.21, "asymmetry": 0.32, "Vzz_axis": "towards a neighbouring Zr", "isotope": "17O", "quadrupole_coupling_size_MHz": 0.749, "highest_NQR_line_MHz": 0.22}}}, "structure": {"cell": {"a": 5.928, "b": 29.563, "c": 4.187}, "sites": [["Ba", "4i", 0, 0.1998, 0], ["Ba", "4i", 0, 0.4012, 0], ["Ca", "2a", 0, 0, 0], ["Zr", "2c", 0.5, 0, 0.5], ["Zr", "4j", 0, 0.0982, 0.5], ["Zr", "4j", 0, 0.3005, 0.5], ["O", "2b", 0.5, 0, 0], ["O", "4f", 0.25, 0.25, 0.5], ["O", "4i", 0, 0.0955, 0], ["O", "4i", 0, 0.3002, 0], ["O", "8q", 0.247, 0.0487, 0.5], ["O", "8q", 0.2493, 0.1493, 0.5]], "relaxed_in": "r²SCAN", "starting_structure": "a calculated one from the Alexandria database"}, "ground_state": {"method": "r²SCAN", "program": "dft", "energy_above_hull_meV_per_atom": 41, "magnetic_order": "none"}, "notes_on_the_results": {"notes": ["By Löwdin's projections, O1's p orbital along the axis of Vzz holds 1.67 electrons, and the two across it 1.68 each on average; O3's p orbital along the axis of Vzz holds 1.66 electrons, and the two across it 1.68 each on average; O5's p orbital along the axis of Vzz holds 1.67 electrons, and the two across it 1.68 each on average. These counts move charge from anions to cations, so they compare only between sites with like neighbours, and to about 0.03 electron. In our tests an imbalance of under 0.2 electron followed the gradient poorly.", "Where the asymmetry is near 1, Vzz's sign and axis say little.", "The remaining notes are on the crystal's structure and ground state.", "Another structure of this formula, one from the Materials Project in space group I-42m, lies 12 meV per atom below the crystal."]}, "run_times": {"this_property": ["r²SCAN single point with electric field gradients (25 atoms, 100 k-points): 37 s on 4 vCPUs (Intel Xeon).", "r²SCAN single point (25 atoms, 100 k-points): 57 s on 4 vCPUs (Intel Xeon).", "Together these used 6.3 vCPU-minutes."]}}